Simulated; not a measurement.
{"formula": "CuGa2Se3Cl", "space_group": "Cm", "property": "band gap", "method": {"name": "HSE06, without phonons or spin–orbit coupling, but for the values that name the coupling", "program": "our DFT code", "known_error": "In our tests on 80 compounds of Cu or Ag, HSE06 missed the measured gap by 0.35 eV on average, and was usually too narrow."}, "notes": ["Coordinates of k are in the reciprocal axes of the conventional cell.", "The remaining notes are on the crystal's structure and ground state.", "r²SCAN binds monovalent Cu in halides too weakly against divalent Cu and the metal, by 0.3 to 0.5 eV for each Cu atom in our tests against measurement. So it makes the real CuCl, CuBr and CuI unstable, and halides with less Cu too stable."], "structure": {"cell": {"a": 12.69, "b": 3.849, "c": 6.833, "beta": 98.92}, "sites": [["Cu", "2a", 0, 0, 0], ["Ga", "2a", 0.2477, 0, 0.7411], ["Ga", "2a", 0.4921, 0, 0.4877], ["Se", "2a", 0.4384, 0, 0.8122], ["Se", "2a", 0.6879, 0, 0.5351], ["Se", "2a", 0.9277, 0, 0.297], ["Cl", "2a", 0.1881, 0, 0.0303]], "relaxed_in": "r²SCAN+rVV10", "starting_structure": "a calculated one, made by putting other elements into a structure from the Materials Project or the Crystallography Open Database and relaxing it with the learned potential PET-OMat"}, "values": {"band_gap_eV": 1.76, "gap_type": "direct", "valence_top_at": "Γ", "conduction_bottom_at": "Γ", "least_direct_gap_eV": 1.76, "band_gap_with_spin_orbit_eV": 1.76}, "ground_state": {"method": "r²SCAN+rVV10", "program": "our DFT code", "energy_above_hull_meV_per_atom": 31, "band_gap_eV": 0.9, "magnetic_order": "none"}, "repeats": [{"of": "relaxation and ground state", "report": ["VASP relaxed CuGa₂Se₃Cl again in r²SCAN+rVV10, from our DFT code's structure but with its own starting spins, with VASP's own PAW files and energies of the elements. Our DFT code's values are in brackets.", "It has space group Cm, with a = 12.701 Å (12.690 Å), b = 3.852 Å (3.849 Å), c = 6.836 Å (6.833 Å), β = 98.90° (98.92°), and no atom shifted by more than 0.007 Å within the cell.", "Formation energy: −0.729 eV per atom (−0.733).", "Volume: 23.60 Å³ per atom (23.55).", "Gap in HSE06: 1.71 eV (1.76).", "Gap in r²SCAN+rVV10: 0.87 eV (0.90).", "For the gap, VASP ran HSE06 on a coarse k-mesh. Its gap is corrected by the change in our DFT code's from that mesh to the ground state's, which is −0.03 eV."], "run_times": {"this_calculation": ["The learned potential PET-OMat, finite-difference Hessian to precondition DFT's relaxation (7 atoms): 6 s on 4 vCPUs (AMD EPYC).", "Our DFT code, HSE06 single point with band energies (7 atoms, 16 k-points, bands at 2 k-points): 9 s on 16 vCPUs (Intel Xeon)."]}}, {"of": "a study of the band edges with spin–orbit coupling", "report": ["VASP calculated the crystal again in r²SCAN with spin–orbit coupling, self-consistently and with no atom moved. VASP's levels were taken at the k-points of our DFT code's edges. The bands without the coupling are our DFT code's, and so is the finding of which levels have opposed spins.", "Band gap with the coupling: 0.91 eV, indirect, from the zone-boundary point k = (1, 0, 0) to Γ. At the conduction edge's k-point the direct gap is only 14 meV wider. Here k is in the reciprocal axes of the conventional cell.", "Without the coupling, neither edge is a threefold level that lies clear of the other bands, so no split-off energy is given.", "Spins at the valence edge: the band's two branches lie within 1 meV of each other. Near the zone-boundary point k = (1, 0, 0) they have no splitting that is linear in k, or one with a coefficient under 0.05 eV Å. The fit gives about 0.029, which is too small for this tool to resolve.", "Spins at the conduction edge: the band's two branches lie within 1 meV of each other. Near Γ they part by 2αk, with a linear coefficient α of 0.18 eV Å along [0 1 0], 0.10 along [1 0 0], and next to nothing at right angles to both."]}], "notes_on_the_results": {"notes": ["The valence bands are as high at the zone-boundary point k = (1, 0, 0), to within 0.01 eV.", "Spin–orbit coupling doesn't change the gap in r²SCAN on this structure, and so is taken not to change HSE06's."]}, "run_times": {"this_property": ["Our DFT code, HSE06 single point with band energies (7 atoms, 96 k-points, bands at 4 k-points): 33 s on 16 vCPUs (Intel Xeon).", "Our DFT code, r²SCAN single point, 2 runs (7 atoms): 10 s (60 k-points) and 13 s (240 k-points) on 4 vCPUs (Intel Xeon).", "Our DFT code, r²SCAN single point with band energies (7 atoms, 128 k-points, bands at 214 k-points): 13 s on 16 vCPUs (Intel Xeon).", "Our DFT code, r²SCAN single point with band energies (7 atoms, 128 k-points, bands at 16 k-points): 19 s on 4 vCPUs (Intel Xeon).", "Our DFT code, r²SCAN+SOC single point with band energies (7 atoms, 96 k-points, with a search for the band edges over many further k-points): 26 s on 16 vCPUs (AMD EPYC).", "Together these used 22 vCPU-minutes.", "Of these, the runs added for a study of the band edges with spin–orbit coupling (methods run: r²SCAN, r²SCAN+SOC) used 13 vCPU-minutes.", "A calculation may also rest on runs that weren't added for it."]}}